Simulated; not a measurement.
{"formula": "Bi2OS2", "space_group": "P4/nmm", "property": "point defect", "of": {"defect": "S vacancy", "site": ["S", "2c", 0.25, 0.25, 0.8129]}, "method": {"name": "DD-RSH-CAM supercell at one k-point, with the atoms held where r²SCAN+rVV10 left them after a search in PBEsol, and corrected for its size", "program": "VASP 6.6.1, with our DFT code for the band gap and the permittivities, and pydefect 0.10.1 for the correction", "known_error": "Seven anion vacancies' levels were 0.2 eV from measured ones on average."}, "notes": ["VASP then ran DD-RSH-CAM on four of the defect's structures and on the perfect cell, with the atoms held. Those are the states that were stable in r²SCAN or might become so, and the hybrid hasn't tested any other charge. The valence-band top is the perfect cell's highest level, moved by r²SCAN's step from its k-point to the true top, and the gap of 1.2 eV is DD-RSH-CAM's by our DFT code. These values leave out spin–orbit coupling, which narrows the ground state's gap by 0.59 eV. DD-RSH-CAM's share of exact exchange falls from 100% at short range to 7% at long range, which is the inverse of the crystal's electronic permittivity, and is half way between at 0.4 Å.", "The remaining notes are on the crystal's structure and ground state.", "The ground state's two gaps alone don't show whether spin–orbit coupling has inverted the bands.", "Without spin–orbit coupling, the gap in r²SCAN+rVV10 of a compound of Pb, Bi or Po can be far wider than the real one, as it is in PbTe and Bi₂Te₃.", "With spin–orbit coupling a gap in r²SCAN+rVV10 is usually too narrow, unless the bands are inverted, so it needn't be nearer the real one than the gap without."], "caution": "Some of these results are doubtful; see the notes after them.", "values": {"host_band_gap_eV": 1.17, "stable_charges": [2, 1, 0], "further_charges_may_be_stable": true, "transition_levels": [{"charges": "+2/+1", "above_valence_band_eV": 1.17, "below_conduction_band_eV": 0.0, "kind": "shallow donor"}, {"charges": "+1/0", "above_valence_band_eV": 1.17, "below_conduction_band_eV": 0.0, "kind": "shallow donor"}]}, "structure": {"origin_choice": 2, "cell": {"a": 3.948, "c": 13.913}, "sites": [["Bi", "2c", 0.25, 0.25, 0.0898], ["Bi", "2c", 0.25, 0.25, 0.6331], ["O", "2a", 0.75, 0.25, 0], ["S", "2c", 0.25, 0.25, 0.3924], ["S", "2c", 0.25, 0.25, 0.8129]], "relaxed_in": "r²SCAN+rVV10", "starting_structure": "a calculated one from the Materials Project"}, "ground_state": {"method": "r²SCAN+rVV10", "program": "our DFT code", "energy_above_hull_meV_per_atom": 0, "magnetic_order": "none"}, "notes_on_the_results": {"notes": ["Charges from +2 to 0 were calculated, in a supercell of 80 atoms whose images lie 11.2 Å apart. There, at one mean-value k-point, away from Γ, VASP relaxed six defect structures with PBEsol, and then, with r²SCAN+rVV10, the best at each charge that the defect held. A relaxation stops, often at its first step in the second functional, once it is predicted to gain under 4 meV more in the first or 8 meV in the second, and that gain is counted. One that runs out of steps may have up to 50 meV left. The size correction (after Kumagai and Oba) uses a static permittivity of 27 to over 200 by axis. Of two sites it is on the one that is lowest at a charge of +2, by 1.16 eV in PBEsol. Its other charges were started only there, and on another site its levels may differ.", "As the Fermi level rises through the gap, the defect's charge seems to go from +2 to +1, then 0. (+2/+1) is shallow: no deeper state of its electron was found, and a hydrogen-like model with a calculated band mass of 0.28 free-electron masses binds it by under 0.01 eV. (+1/0) is shallow: no deeper state of its electron was found, and a hydrogen-like model with a calculated band mass of 0.28 free-electron masses binds it by under 0.01 eV. No negative state was found to be stable in the gap.", "Counting from the valence-band top, the study from r²SCAN+rVV10's energies, in HSE06's gap of 1.3 eV, has (+2/+1) at 1.06 eV; (+1/0) unsettled at 1.21 eV. That puts (+2/+1) 0.22 eV below HSE06's conduction-band bottom. That study's energy at a charge of +1 isn't plain r²SCAN's, whose self-interaction tends to spread a carrier. The trapped electron's energy is taken from its orbital, as calculated in the same structure without that carrier. Not all of that study's levels are settled.", "At a charge of +2, its nearest Bi (at first 2.50 Å away) moves about 0.6 Å outwards.", "No run was made at a negative charge, since the search stops where PBEsol shows no level of the defect's own for more electrons, so such a state isn't ruled out.", "The study in r²SCAN has these doubts, which the hybrid hasn't tested. A separate search, for the crystal's doping limits, found this defect lower, with a formation energy at the valence-band top of 2.17 eV at a charge of −1, though perhaps on another site. So a stable charge or a level may be missing or wrong here.", "A shallow level's depth isn't the hybrid's own, since the model takes its mass and permittivity from the study in r²SCAN. In our tests on nine oxides of Zn, Cd or main-group metals, DD-RSH-CAM's gap was always wider than the measured one, by 0.7 eV on average. So this gap may be too wide, and levels may lie nearer one edge or both than is given."]}, "run_times": {"this_property": ["Our DFT code, r²SCAN DFPT permittivity and Born charges with their ground state (10 atoms, 128 k-points, 672-point k-mesh for the field's response in a reduced basis): 7.5 min on 16 vCPUs (AMD EPYC).", "Our DFT code, RPA@r²SCAN dielectric matrix at one q-point with its ground state (10 atoms, 4 k-points, 905 empty bands, 150 eV screening cutoff): 28 s on 16 vCPUs (Intel Xeon).", "Our DFT code, DD-RSH-CAM single point (10 atoms, 98 k-points): 39 s on 16 vCPUs (Intel Xeon).", "Our DFT code, DD-RSH-CAM's screened stand-in single point with band energies (10 atoms, 98 k-points, bands at 2 k-points): 58 s on 16 vCPUs (Intel Xeon).", "Our DFT code, r²SCAN single point, 2 runs (10 atoms): 5 s (50 k-points) and 6 s (196 k-points) on 4 vCPUs.", "Our DFT code, r²SCAN single point with band energies, 7 runs (10 atoms): from 5 s (50 k-points, bands at 7 k-points) to 9 s (50 k-points, bands at 10 k-points) on 4 vCPUs, summing to 52 s.", "Our DFT code, HSE06 single point with band energies (10 atoms, 98 k-points, bands at 2 k-points): 31 s on 16 vCPUs (AMD EPYC).", "Our DFT code, r²SCAN DFPT Γ-point phonons, permittivity and Born charges with their ground state (10 atoms, 128 k-points, 672-point k-mesh for the field's response in a reduced basis): 4.5 min on 16 vCPUs (AMD EPYC).", "Our DFT code, r²SCAN DFPT Γ-point phonons with their ground state (10 atoms, 400 k-points): 4.0 min on 16 vCPUs (AMD EPYC).", "pydefect, finite-size charge corrections, 16 runs: 3 to 21 s each on 4 vCPUs (AMD EPYC), summing to 1.9 min.", "Its runs, timed or not, include those on the perfect crystal, and the semilocal search for the defect's structures."]}}